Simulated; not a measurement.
{"formula": "YWN3", "space_group": "C2/c", "property": "lattice thermal conductivity", "of": {"temperature_K": 300}, "method": {"name": "the phonons' Boltzmann equation with three-phonon, four-phonon and isotope scattering, and wave-like tunnelling between branches, on forces from r²SCAN", "program": "The DFT code, phono3py 4.13 and FourPhonon 1.3, with our own scripts for the force constants", "known_error": "In our test of r²SCAN near 300 K on 44 crystals that are bonded in three dimensions, it lay typically 13% above single crystals' measured values and 50% above polycrystals', and one in ten was off by a factor of 2."}, "notes": ["The crystal is taken as perfectly ordered, and any mixing of its elements on one kind of site, as in a solid solution, would usually lower the conductivity, and greatly if their masses differ widely.", "The conductivity is a mean over directions, for the perfect lattice as it is at 0 K, whether or not that survives to this temperature.", "The force constants were fitted to the forces in 70 randomly displaced supercells, with Born charges found by perturbation theory with r²SCAN.", "The strongest bonds set the cubic forces' share, which says little of a loosely held atom.", "The carriers' medians are weighted by the heat that each mode carries, and that of the free path needn't be the product of the other two. These medians follow whichever modes still carry the heat, so more scattering can raise them.", "The carriers' speed along a direction is only its part that way, and the figures that name no direction are of the mean.", "Branches are counted from the lowest at each wavevector.", "The phonons' mesh has 350 wavevectors, and a listed mode's share of the heat is that of all its equivalent wavevectors together. The modes nearest Γ also stand for the longer waves that the mesh misses, so their shares, and those of the lowest frequencies, depend on the mesh.", "Tunnelling between branches is in the conductivity, and is left out of the shares of the heat and of the medians.", "The grains' walls are taken to scatter every phonon. The values by axis within one grain have the bulk crystal's tunnelling.", "An element's sites are numbered in the order in which the structure lists them.", "Wavevectors q are in the reciprocal axes of the conventional cell.", "The values leave out spin–orbit coupling.", "The remaining notes are on the crystal's structure and ground state.", "The gap in r²SCAN is typically 20 to 30% too narrow, by our tests."], "caution": "The crystal's structure or ground state is in some doubt; see the notes after the results.", "structure": {"cell": {"a": 10.997, "b": 9.484, "c": 6.237, "beta": 111.24}, "sites": [["Y", "4e", 0, 0.0893, 0.25], ["Y", "4e", 0, 0.7059, 0.25], ["W", "8f", 0.2091, 0.4093, 0.2321], ["N", "8f", 0.1112, 0.1097, 0.6535], ["N", "8f", 0.133, 0.2417, 0.154], ["N", "8f", 0.143, 0.5011, 0.4436]], "relaxed_in": "r²SCAN", "starting_structure": "a calculated one from the Materials Project"}, "values": {"conductivity_W_per_m_K": 7.1, "conductivity_by_axis_W_per_m_K": {"a": 6.2, "b": 4.9, "c": 10}, "principal_conductivities_W_per_m_K": [4.9, 6.1, 10], "isotopically_pure_conductivity_W_per_m_K": 7.1, "conductivity_in_100_nm_grains_W_per_m_K": 4.5, "conductivity_by_axis_within_one_100_nm_grain_W_per_m_K": {"a": 4.1, "b": 3.1, "c": 6.7}, "frequency_below_which_heat_is_carried_in_100_nm_grains_cm-1": {"50%": 68, "90%": 173}, "percent_of_heat_by_the_lowest_three_branches_in_100_nm_grains": 59, "lattice_thermal_diffusivity_mm2_per_s": 3.5, "isochoric_heat_capacity_MJ_per_m3_K": 2.01, "heat_carriers": {"median_free_path_nm": 45, "median_speed_km_per_s": 2.6, "median_lifetime_ps": 15, "percent_of_heat_capacity_that_carries_half_the_heat": 1.3}, "heat_carriers_along_the_best_direction": {"median_speed_km_per_s": 2.1, "median_lifetime_ps": 14, "percent_of_heat_capacity_that_carries_half_the_heat": 1.0}, "heat_carriers_along_the_worst_direction": {"median_speed_km_per_s": 1.8, "median_lifetime_ps": 18, "percent_of_heat_capacity_that_carries_half_the_heat": 0.49}, "frequency_below_which_heat_is_carried_cm-1": {"50%": 53, "90%": 141}, "percent_of_heat_by_frequency_cm-1": {"0 to 40": 33, "40 to 60": 25, "60 to 80": 16, "80 to 100": 7, "100 to 120": 5, "120 to 140": 4, "140 to 160": 2, "160 to 180": 2, "180 to 200": 1, "over 200": 5}, "percent_of_heat_by_branch": {"1": 27, "2": 25, "3": 20, "4": 5, "5": 3, "6": 2, "7 to 60": 19}, "modes_that_carry_the_most_heat": [{"branch": 3, "at": "q = (1/5, 0, 0)", "equivalent_wavevectors": 2, "frequency_cm-1": 33, "speed_km_per_s": 5.1, "lifetime_ps": 66, "percent_of_heat": 3.2}, {"branch": 3, "at": "q = (0, 1/5, 1/7)", "equivalent_wavevectors": 4, "frequency_cm-1": 54, "speed_km_per_s": 5.2, "lifetime_ps": 23, "percent_of_heat": 2.3}, {"branch": 3, "at": "q = (0, 0, 1/7)", "equivalent_wavevectors": 2, "frequency_cm-1": 48, "speed_km_per_s": 5.8, "lifetime_ps": 29, "percent_of_heat": 2.2}, {"branch": 1, "at": "q = (1/5, 1/5, 0)", "equivalent_wavevectors": 4, "frequency_cm-1": 21, "speed_km_per_s": 2.1, "lifetime_ps": 110, "percent_of_heat": 1.8}, {"branch": 2, "at": "q = (0, 1/5, 1/7)", "equivalent_wavevectors": 4, "frequency_cm-1": 30, "speed_km_per_s": 2.9, "lifetime_ps": 52, "percent_of_heat": 1.6}, {"branch": 3, "at": "q = (0, 1/5, 0)", "equivalent_wavevectors": 2, "frequency_cm-1": 25, "speed_km_per_s": 3.6, "lifetime_ps": 54, "percent_of_heat": 1.5}, {"branch": 3, "at": "q = (1/5, 0, −1/7)", "equivalent_wavevectors": 2, "frequency_cm-1": 35, "speed_km_per_s": 4.9, "lifetime_ps": 28, "percent_of_heat": 1.5}, {"branch": 2, "at": "q = (1/5, 1/5, −1/7)", "equivalent_wavevectors": 4, "frequency_cm-1": 32, "speed_km_per_s": 3.0, "lifetime_ps": 44, "percent_of_heat": 1.5}], "heat_capacity_weighted_anharmonic_linewidth_percent_of_frequency": 1.7, "cubic_forces_at_classical_thermal_displacements_percent_of_harmonic": 13, "four_phonon_percent_of_heat_carrying_phonons_scattering": 4, "tunnelling_percent_of_conductivity": 5}, "ground_state": {"method": "r²SCAN", "program": "dft", "energy_above_hull_meV_per_atom": 14, "magnetic_order": "none"}, "notes_on_the_results": {"notes": ["The direction of the lowest principal value lies along b.", "The conductivity would be 4% higher without four-phonon scattering, and 1% lower in the relaxation-time approximation.", "Our own correction for the longest sound waves, which phono3py's mesh samples poorly, gives 13% of the conductivity.", "Tunnelling isn't calculated again for the mean values without four-phonon scattering, with one isotope of each element and in grains, but is held at 0.32 W/(m K).", "By the fitted force constants, the lowest optical mode at Γ is 68 cm⁻¹, with 65% of its kinetic energy on W and 26% on Y (23% on Y2); and the lowest mode of the waves that double the cell, at the zone-boundary point q = (1, 0, 0), is 37 cm⁻¹, with 53% of its kinetic energy on W, 26% on Y (18% on Y2) and 21% on N (16% on N3). Under 40 cm⁻¹ the fit can be off by tens of cm⁻¹, and can hide a weak instability.", "A separate calculation of its harmonic spectrum, by frozen waves, found no imaginary mode at its own wavevectors.", "The remaining notes are on the crystal's structure and ground state.", "The crystal lies 14 meV per atom above another structure of this formula, one from our own calculations in space group Pnma."]}, "run_times": {"this_property": ["Drawing of randomly displaced supercells: 4 s on 4 vCPUs (AMD EPYC).", "r²SCAN single point, 58 runs: from 11 s (100 atoms, 2 k-points) to 30 s (100 atoms, 2×2×2 k-mesh) on 16 vCPUs (AMD EPYC), summing to 15 min.", "r²SCAN single point, 16 runs: from 22 s to 30 s (both of those: 60 atoms, 4 k-points) on 4 vCPUs (AMD EPYC), summing to 7.0 min.", "r²SCAN DFPT permittivity and Born charges with their ground state (20 atoms, 48 k-points, further k-points of its own for the field's response): 53 s on 4 vCPUs (Intel Xeon 6975P-C).", "phono3py and FourPhonon, phonon Boltzmann transport with three-phonon scattering and randomly sampled four-phonon processes, after a fit of force constants to given forces (20 atoms, 350 three-phonon q-points): 6.3 min on 16 vCPUs (AMD EPYC).", "Together these used 6.3 vCPU-hours."]}}